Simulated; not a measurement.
{"formula": "Ba2ZrO4", "space_group": "I4/mmm", "property": "point defect", "of": {"defect": "Al on Zr's site"}, "method": {"name": "HSE06 supercell at one k-point, with the atoms held where r²SCAN left them after a search in PBEsol, and corrected for its size", "program": "VASP 6.6.1, with our DFT code for the band gap and the permittivities, and pydefect 0.10.1 for the correction", "known_error": "Only two deep acceptors' levels were checked, which were 0.06 and 0.13 eV deeper than measured; it binds localised holes less deeply than our study in r²SCAN, by up to 2 eV in the widest gaps."}, "notes": ["Charges from +1 to −1 were calculated, in a supercell of 63 atoms whose images lie 11.2 Å apart. There, at one mean-value k-point, away from Γ, VASP relaxed seven defect structures with PBEsol, and then, with r²SCAN, the best at each charge that the defect held. A relaxation stops, often at its first step in the second functional, once it is predicted to gain under 4 meV more in the first or 8 meV in the second, and that gain is counted. One that runs out of steps may have up to 50 meV left. The size correction (after Kumagai and Oba) uses a static permittivity of 20 to 44 by axis.", "Each charge's spin was chosen in PBEsol, at a k-point that splits degenerate levels, so a higher one may be the true one. Only the nearest neighbours are listed, so longer bonds may be left out.", "The remaining notes are on the crystal's structure and ground state.", "The gap in r²SCAN is typically 20 to 30% too narrow, by our tests."], "caution": "Some of these results are doubtful; see the notes after them.", "values": {"host_band_gap_eV": 4.6, "stable_charges": null, "transition_levels": [{"charges": "+1/0", "above_valence_band_eV": null, "below_conduction_band_eV": null}, {"charges": "0/-1", "above_valence_band_eV": 0.84, "below_conduction_band_eV": 3.76}]}, "structure": {"cell": {"a": 4.196, "c": 13.474}, "sites": [["Ba", "4e", 0, 0, 0.3527], ["Zr", "2a", 0, 0, 0], ["O", "4c", 0, 0.5, 0], ["O", "4e", 0, 0, 0.1572]], "relaxed_in": "r²SCAN", "starting_structure": "a calculated one from the Materials Project"}, "ground_state": {"method": "r²SCAN", "program": "our DFT code", "energy_above_hull_meV_per_atom": 0, "magnetic_order": "none"}, "notes_on_the_results": {"notes": ["VASP then ran HSE06 on four of the defect's structures and on the perfect cell, with the atoms held. Those are the states that were stable in r²SCAN or might become so, and the hybrid hasn't tested any other charge. The valence-band top is the perfect cell's highest level, moved by r²SCAN's step from its k-point to the true top, and the gap of 4.6 eV is HSE06's by our DFT code.", "The study in r²SCAN has these doubts. At a charge of +1, but for the move of the valence-band top to HSE06's, holes are bound hardly more deeply than in the perfect crystal, if at all, and may lie on the host. So that charge isn't counted. By this method a hole also traps itself in the perfect crystal, by 0.50 eV, so no more than the rest of its depth binds it to the defect. Whether a charge more positive than 0 is stable isn't known, since that turns on an energy that this method can't give. The hybrid ran only on its structures, so a level beside a charge of +1 isn't settled here either.", "As the Fermi level rises through the gap, the defect's charge seems to go from +1 to 0, then −1. (+1/0) isn't settled, and came out 0.22 eV above the valence-band top and 4.38 eV below the conduction-band bottom. (0/−1) lies 0.84 eV above the valence-band top and 3.76 eV below the conduction-band bottom.", "Counting from the valence-band top, the study from r²SCAN's energies, in the same gap, has (+1/0) unsettled at 0.72 eV; (0/−1) at 1.10 eV. That study's energy at a charge of 0 isn't plain r²SCAN's, whose self-interaction tends to spread a carrier. The trapped hole's energy is taken from its orbital, as calculated in the same structure without that carrier. Not all of that study's levels are settled.", "At a charge of −1, it has 6 O at 1.97 to 2.03 Å, where Zr had 6 O at 2.10 Å. At a charge of 0, with one unpaired electron and 70% of the atoms' spin on one O, it has 6 O at 1.90 to 2.04 Å, where Zr had 6 O at 2.10 Å. At a charge of +1, with two unpaired electrons and 58% of the atoms' spin on two O, it has 6 O at 1.92 to 2.00 Å, where Zr had 6 O at 2.10 Å.", "With self-interaction taken out, the study in r²SCAN traps a hole 1.10 eV from the valence-band top, at a charge of 0. Methods can differ by half an eV or more on such a carrier, even on one structure.", "HSE06 often makes so wide a gap too narrow, by a few tenths of an eV or, in the widest, by over 2 eV, so levels may lie further from one edge or both than is given, and one just inside the true gap may be missed."]}, "run_times": {"this_property": ["Our DFT code, r²SCAN single point (7 atoms, 72 k-points): 6 s on 4 vCPUs (AMD EPYC).", "Our DFT code, HSE06 single point with band energies (7 atoms, 75 k-points, bands at 3 k-points): 19 s on 16 vCPUs (AMD EPYC).", "Our DFT code, r²SCAN single point with band energies (7 atoms, 147 k-points, bands at 4 k-points): 6 s on 4 vCPUs (AMD EPYC).", "Our DFT code, r²SCAN DFPT Γ-point phonons, permittivity and Born charges with their ground state (7 atoms, 72 k-points, 72-point k-mesh for the density and further k-points of its own for the field's response): 48 s on 4 vCPUs (Intel Xeon Platinum 8259CL).", "pydefect, finite-size charge corrections, 16 runs: 2 to 3 s each on 4 vCPUs, summing to 37 s.", "Its runs, timed or not, include those on the perfect crystal, and the semilocal search for the defect's structures."]}}